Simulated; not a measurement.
{"formula": "Sr(NO3)2", "space_group": "Pa-3", "property": "the electronic and static permittivities, Born charges and optical vibrations at Γ", "method": {"name": "the dielectric response, starting from the crystal as relaxed in LDA", "program": "our DFT code", "run_in": "LDA", "as_run": ["Our DFT code calculated the response to a field and the vibrations at Γ by perturbation theory in LDA, for the relaxed crystal."], "by_quantity": ["birefringence: LDA, of the electrons alone, at long wavelengths; in size", "refractive index: LDA, of the electrons alone, at long wavelengths"], "in_general": "Perturbation theory gives the electronic permittivity and, except in most magnets, the Born charges. Where it can't take the ground state's functional, another stands in. Harmonic vibrations give the ions' part. Against measurements, r²SCAN's electronic permittivity was typically 5% off (HSE06's 2%), at worst 31% high or 66% low, and the top frequency 3%. Across 120 crystals, r²SCAN's static permittivity was typically 4% off below 20, and 21% above. Our DFT code gives the electrons' response and force constants. A repeat uses VASP. Our own scripts take slopes where runs give only forces or Berry phases, impose symmetry and sum rules, find the modes, and apply Gonze and Lee's formulas."}, "notes": ["Our DFT code calculated the response to a field and the vibrations at Γ by perturbation theory in LDA, for the relaxed crystal."], "structure": {"cell": {"a": 7.557}, "sites": [["Sr", "4a", 0, 0, 0], ["N", "8c", 0.3395, 0.3395, 0.3395], ["O", "24d", 0.0262, 0.7319, 0.7762]], "relaxed_in": "LDA", "starting_structure": "a measured one from the Crystallography Open Database"}, "values": {"electronic_permittivity": 2.74, "static_permittivity": 5.6, "refractive_index": 1.654, "birefringence": 0, "lowest_optical_vibration_at_Γ_in_cm⁻¹": 70, "highest_vibration_at_Γ_without_the_longitudinal_shift_in_cm⁻¹": 1469, "highest_vibration_at_Γ_with_the_longitudinal_shift_in_cm⁻¹": 1490}, "notes_on_the_results": {"notes": ["Electronic permittivity ε∞, with the ions held: 2.74. Well below the gap and above the vibrations, the mean gives a refractive index of 1.654.", "Born charges in e, as means over directions: Sr +2.51 (principal values +2.09, +2.73 and +2.73), N +1.98 (principal values +0.21, +2.86 and +2.86), O −1.08 (principal values −1.88, −1.02 and −0.33).", "Static permittivity, with the ions free and the cell held: 5.60. Of the 2.86 that the ions add to the mean, 1.37 comes from the vibration at 179 cm⁻¹ (kinetic energy 49% O, 39% Sr and 12% N), 0.69 from that at 119 cm⁻¹ (60% O, 27% Sr and 13% N) and 0.31 from that at 127 cm⁻¹ (59% O and 40% Sr). The polar vibrations' mean frequency, weighted by what each adds and taken over inverse squares, is 157 cm⁻¹. That leaves out those under 119 cm⁻¹, which together add only 0.08.", "Optical vibrations at Γ, without the longitudinal shift, run from 70 to 1469 cm⁻¹, and number 105. The lowest one's kinetic energy is 48% O and 42% Sr, and the highest one's 70% N and 30% O. With the field that a long polar wave brings, the highest frequency in any direction is 1490 cm⁻¹."]}, "run_times": {"this_calculation": ["Our DFT code, LDA DFPT Γ-point phonons, permittivity and Born charges with their ground state (36 atoms, 3×3×3 k-mesh): 89 s on 16 vCPUs (AMD EPYC)."]}}